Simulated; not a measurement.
{"formula": "MgInSn2", "space_group": "P4/mmm", "property": "electric field gradients and quadrupole couplings", "method": {"name": "r²SCAN", "program": "dft", "known_error": "In our tests on 74 crystals, 83 quadrupole couplings of various elements lay typically 10% from the measured ones, and within 25% four times in five, though small ones can be far off."}, "notes": ["Spin–orbit coupling is left out, which can move the gradients at and beside In and Sn. In our tests it moved some heavy elements' by next to nothing, and Bi's in Bi₂Se₃ by over half.", "The remaining notes are on the crystal's structure and ground state.", "r²SCAN puts grey tin, the reference for Sn, about 0.1 eV per atom too far below white tin, the metal (against the real difference in Mehl et al., arXiv:2010.07168). So a metal's formation energy can be about 0.1 eV too high for each Sn atom, as our fit to measured intermetallics also finds, with a wide scatter. That changes its energy above the hull only where elemental Sn is a competing phase."], "caution": "Some of these results are doubtful; see the notes after them.", "structure": {"cell": {"a": 4.764, "c": 4.422}, "sites": [["Mg", "1a", 0, 0, 0], ["In", "1c", 0.5, 0.5, 0], ["Sn", "2e", 0, 0.5, 0.5]], "relaxed_in": "r²SCAN", "starting_structure": "a calculated one from the Alexandria database"}, "values": {"sites": null}, "ground_state": {"method": "r²SCAN", "program": "dft", "energy_above_hull_meV_per_atom": 133, "magnetic_order": "none"}, "notes_on_the_results": {"notes": ["The gradients are for atoms at rest. Vzz is the tensor's principal value of largest size, in 10²¹ V/m², and η its asymmetry. C_Q is the size of eQVzz/h, for ¹¹⁵In, which has spin 9/2 and Q = +772 mb (Stone, IAEA, INDC(NDS)-0833, 2021). None is given as a value, since a gradient at In didn't settle.", "The gradient at In didn't settle, since its Vzz of about +0.07 changes by 0.05 on a coarser mesh of k-points.", "Vzz at other sites: Mg −0.21, Sn +7.77.", "At another element's site that isn't called unsure, a coarser mesh of k-points may change the gradient by up to a quarter, or by 0.04 × 10²¹ V/m² where it is small.", "The remaining notes are on the crystal's structure and ground state.", "Another structure of this formula, one from Alexandria in space group Cmmm, lies 15 meV per atom below the crystal."]}, "run_times": {"this_property": ["r²SCAN single point with electric field gradients (4 atoms, 9,826 k-points): 8 s on 16 vCPUs (AMD EPYC).", "r²SCAN single point with electric field gradients (4 atoms, 3,744 k-points): 27 s on 4 vCPUs (Intel Xeon).", "Together these used 3.9 vCPU-minutes."]}}